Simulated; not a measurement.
{"film": "amorphous In–Ga–Zn oxide (In:Ga:Zn = 2:1:2)", "defect": "a proton", "series": "Protons in whole cells of amorphous In–Ga–Zn oxides, from film to film", "method": "Plane-wave PAW DFT in our DFT code, at the one k-point (¼, ¼, ¼) and at the film's own fixed lattice. r²SCAN found the structures, with the middle of a smooth cutoff at 330 eV in the searches and then at 540 eV. HSE06, DD-PBE0 and HISS are single points at those structures, at 510 eV. DD-PBE0 has 1/ε∞ = 0.265 of exact exchange, by the film's calculated ε∞, and HISS is a double range-separated hybrid. An even number of electrons was relaxed without spin, and then tested for a lower magnetic state in r²SCAN, but not in the hybrids. \"HSE06, relaxed\" has each structure converged again in HSE06. The search alone was at the k-point (½, ½, ½). A site is named by the metals about its O in the perfect film. The proton was relaxed from three starts on every O, and from more on the lower ones, with no anneal of the film. The hydride was relaxed in holes throughout the cell, and again about the lowest. A minimum or a hop wasn't kept if its atoms that move over 0.5 Å are 20 or more, and form a chain across the cell, and so join their own images. A glass can relax for good when it's disturbed. So at low or limiting minima the defect was undone and the film relaxed, and any gain of over 0.05 eV was added back there, and at each minimum that is nearer to that film than to the first. That test can miss a gain, so a low site may still owe some of its depth to one. It can also find a gain that a form hadn't taken, which puts that form too high. H⁻ was also searched at a few single sites of the same cell, at (¼, ¼, ¼) and with its hops. The lowest of those forms count too where, after tests for a chain and for a gain, they lie clearly under the others in r²SCAN or in a hybrid's single point. At −1, H was also searched throughout the cell as a hydroxyl beside two electrons that metals trap, mostly by drawing two metals together as the O between them made way. That search was at (¼, ¼, ¼), and passed over any form whose undoing left the glass itself lower. Each such form has its own correction for images. It had no hops, so how fast it arises is unknown. Hops between those minima were then tried in rounds, the likeliest to carry the flow first, by nudged elastic bands or from guessed saddles, and each saddle was converged and relaxed down both sides. It gets the lesser of their gains, and lies no lower than either. A converged elastic band also joins its own ends, at its top, and a low one that failed to was run longer, with twice the images. A band can step over a narrow saddle or a gain, or pass through a minimum or a hop that spans the cell, and so may join its ends too low. The search paired only minima whose O lie within 3.5 Å in the perfect film, and tried at most two hops between two O. But the film can shift two O together, so a last stage also allowed pairs whose O lie further apart, and any hop that was guessed to be low. It tried those that were likely to lower the way across, in up to six rounds. The long-range barrier is the top of the lowest way that was found from a site to its own periodic image, over the cell's lowest site, without the zero-point energy. The diffusivity D is that of one defect in equilibrium on the whole periodic network, as the mean of three axes. The search aims at the lowest way in any direction, so D is often that of one channel, which repeats from cell to cell. Rates are from harmonic transition-state theory with quantum modes and no thermal expansion, times Skodje and Truhlar's tunnelling factor for a parabolic barrier. A prefactor is one saddle's rate divided by exp(−barrier/kT), so it includes the zero-point energy, which the barrier leaves out. Every method's rate has r²SCAN's prefactor, in which any other mode within 15 cm⁻¹ of zero counts as 15. The modes are the whole cell's, at the search's settings. A site's share of the time includes its vibrations' free energy, and a rate from the lowest site counts only for that site's share. Only the sites and saddles that matter most were converged at 540 eV, and have their own hybrids and modes. The rest keep the search's energies, moved as those moved on average, though a hybrid can reorder them by a few tenths of an eV. A linear fit of ours, of the hybrids' energies to interatomic distances, then picked any further minima of charge +1 that a hybrid might put under the lowest, and up to three of those were converged too. One was passed over if it lay in another relaxed film, or if its own or a neighbour's undoing showed a gain in r²SCAN, or by that fit one of over half its depth in a hybrid. No value is the fit's. It also picked saddles to converge, where their assumed heights made a hybrid's way across seem too low or too high. A step's free energy is never taken as lower than that of either end. Where unconverged minima more than halved D in that way, the weightiest were converged too. A missed hop would make D too low, and a missed deeper site too high. A real film also has rarer and deeper sites than one cell, and other defects that trap, so fewer defects should move more slowly there. A formation energy has the Fermi level at the same method's conduction edge, with the atoms at rest, counts O from ½O₂ and H from ½H₂, and has Kumagai and Oba's correction for a charge's images, as the mean over the cell's converged structures at that charge. The level is the Fermi level at which the lowest forms that were found at the two charges tie, wherever they lie in the cell. It's counted from that edge, so one in the gap is negative. D at the edge is for the Fermi level at the conduction edge, if the proton freely becomes the cell's lowest hydride or, where that was searched, its lowest hydroxyl beside two trapped electrons, which are assumed not to move. It counts H's own three modes in each. A hydride can in fact hop, which may raise it by several decades where the (+1/−1) level is in the gap, while a lower form at −1 would lower it. In, Ga and Zn count as bonded to O within 2.65, 2.35 and 2.5 Å, and to H within 2.45, 2.2 and 2.25. A bond to O is broken or made if it passes that by 0.15 Å on both sides.", "film's_making": "The film is modelled by 7 cubic, periodic and stoichiometric cells of 161 atoms, with no surface and no hydrogen of their own. A learned potential cooled each from a melt, at 10 K/ps from 1,900 to 700 K, at no pressure. 1 more of this film's cells was dropped for beginning to crystallise. r²SCAN relaxed the cells to zero pressure, though a cube keeps a shear stress of about 1 GPa, and aged them: it put a vacancy (neutral, and +2) or a proton at each O, or a hydride beside each metal atom, relaxed, undid that and relaxed again, and kept any form that was over 0.04 eV lower with no O–O or metal–metal bond. A wider search can still find lower ones. A sputtered or ALD film isn't made so, and its structure may differ.", "known_errors": "In six cells of different compositions, r²SCAN's search went on with more starts at every O and about 70% more hops, but within its limits on which minima it pairs. That moved the barrier by at most 0.04 eV (3%), and D at 300 °C by at most 0.4 of a decade. An anneal by a learned potential, of 32 ps at up to 900 K, then led to a deeper site in two, by 0.12 and 0.18 eV (9 and 15% of the barrier, and about a decade in D), or in all six, by up to 0.5, if changes that span the cell count. In 14 cells the lowest site and the two weightiest saddles were converged again in a cell eight times as large, in r²SCAN at the lower cutoff and with no new search. The heights of 27 saddles moved by 0.12 eV (root mean square; 9% of the mean barrier), and by up to 0.3, while 1 didn't converge. None of those cells was of lowered density. Some of a site's depth in a hybrid may be a gain of the film's that r²SCAN lacks. The remaining tests were of single hops in such films. At the full cutoff and with opposite finite differences, 12 hops' r²SCAN prefactors moved by 0.08 of a decade (root mean square; 20%), but the harmonic approximation itself wasn't tested. At the same structures, 31 r²SCAN barriers differed in VASP by 0.05 eV (root mean square; 6%). Against the RPA at the same structures, 36 barriers of defects with H were on average 12% lower in r²SCAN, and 7 to 8% in HSE06 and DD-PBE0, while HISS's scattered by 12%. For 24 of bare vacancies, the root mean square difference was 5% in HSE06 and DD-PBE0, 10% in r²SCAN and 14% in HISS.", "lab_check": "For H⁺ in crystalline In₂O₃, HSE06's diffusivity at 450 °C was 6 times the measured one, within our bar of 30 times, but its activation energy was 44% (0.21 eV) too high, which misses our bar of 25%. In amorphous InGaZnO₄, HSE06's diffusivity (a geometric mean of eight cells) was off from four measured ones by a factor of 12 (from the logarithms' root mean square), within the bar of 30, being about 12 times too low at 100 °C and 19 times too high at 400. Its activation energy was 54% (0.44 eV) over the slope through those four, which misses the bar of 25%, and the other methods' were 46 to 68% over. The search was widened after the first comparison, in which HSE06 had a factor of 14 and 61%. The four are from one study, by way of a later paper's figure, of films rich in H whose ratio we took to be 1:1:1, and don't lie on one line: deuterium's slope up to 200 °C is 0.89 eV, and H's from 300 °C is 1.29. In crystalline ZnO, where we set no bar as measured slopes disagree, HSE06's diffusivity at 300 °C was about 85 times two measured ones, which traps may lower. Models of films' anneals and transistors' drift that were built on like calculations have missed their tests against measurements.", "cell": {"name": "cell 7", "atoms": "In28 Ga14 Zn28 O91", "side_Å": 12.69, "film's_density_g/cm³": 6.03, "defects_per_cm³": "5e+20"}, "search": "411 relaxations and 398 tried hops (38 of them in the last stage) gave 386 minima and 281 saddles that were kept. Of those, 6 sites and 19 tops were converged at 540 eV and kept, which in r²SCAN at 300 °C have 97% of the defect's time and 66% of the resistance. The main ones are given.", "lowest_sites": [{"site": "O 155 (InZn2)", "hydrogen": [{"nearest_O_Å": 0.981, "next_O_Å": 1.81, "between_those_O_Å": 2.78, "nearest_O's_metals": "Zn at 1.99 Å (4 O), In at 2.07 Å (6 O)", "Bader_charge_e": 0.61}], "film's_change": {"furthest_move": "Zn by 1.23 Å", "move_over_0.5_Å": "2 Zn and 1 O", "bonds_broken": "1 In–O, 1 Ga–O and 3 Zn–O", "bonds_made": "3 Zn–O"}, "over_the_lowest_eV": {"r²SCAN": 0.0, "HSE06": 0.0, "DD-PBE0": 0.0, "HISS": 0.06, "HSE06, relaxed": 0.0}, "share_of_the_defect's_time_in_r²SCAN": {"100 °C": "96%", "400 °C": "73%"}}, {"site": "O 81 (InGaZn2)", "hydrogen": [{"nearest_O_Å": 1.011, "next_O_Å": 1.57, "between_those_O_Å": 2.57, "nearest_O's_metals": "Zn at 1.93 Å (4 O), Zn at 2.00 Å (4 O), In at 2.27 Å (6 O)", "Bader_charge_e": 0.64}], "film's_change": {"furthest_move": "Zn by 1.60 Å", "move_over_0.5_Å": "2 Zn, 6 O, 1 Ga and 2 In", "bonds_broken": "3 In–O, 2 Ga–O and 4 Zn–O", "bonds_made": "3 In–O, 1 Ga–O and 4 Zn–O"}, "over_the_lowest_eV": {"r²SCAN": 0.13, "HSE06": 0.14, "DD-PBE0": 0.14, "HISS": 0.19, "HSE06, relaxed": 0.13}, "share_of_the_defect's_time_in_r²SCAN": {"100 °C": "0%", "400 °C": "2%"}}, {"site": "O 87 (InGaZn)", "hydrogen": [{"nearest_O_Å": 0.999, "next_O_Å": 1.67, "between_those_O_Å": 2.66, "nearest_O's_metals": "Ga at 2.00 Å (5 O), In at 2.13 Å (5 O), In at 2.48 Å (5 O)", "Bader_charge_e": 0.63}], "film's_change": {"furthest_move": "Zn by 1.14 Å", "move_over_0.5_Å": "2 Zn, 2 In and 3 O", "bonds_broken": "2 In–O and 2 Zn–O", "bonds_made": "3 In–O and 2 Zn–O"}, "over_the_lowest_eV": {"r²SCAN": 0.16, "HSE06": 0.07, "DD-PBE0": 0.06, "HISS": 0.0, "HSE06, relaxed": 0.06}, "share_of_the_defect's_time_in_r²SCAN": {"100 °C": "0%", "400 °C": "0%"}}], "lowest_way_across_in_r²SCAN": {"steps": 16, "sites": "O 153 (In3Ga), O 151 (In2Zn2), O 129 (In2Zn2), O 82 (In2Zn2), O 96 (In2Zn), O 144 (InZn2), O 71 (In2Ga), O 153 (In3Ga)"}, "limiting_steps": [{"step": "the proton moves to another O", "top": "a saddle", "sites": ["In2Zn2", "In3"], "H_moves_Å": 0.91, "film's_change": {"furthest_move": "O by 1.18 Å", "move_over_0.5_Å": "2 O, 2 In and 1 Zn", "bonds_broken": "3 In–O and 1 Zn–O", "bonds_made": "3 In–O"}, "hydrogen": [{"nearest_O_Å": 1.143, "next_O_Å": 1.34, "between_those_O_Å": 2.48, "nearest_O's_metals": "Zn at 2.17 Å (4 O), In at 2.18 Å (5 O), In at 2.21 Å (6 O), Zn at 2.48 Å (5 O)", "Bader_charge_e": 0.6}], "atoms_within_3.5_Å_of_the_moving_H_xyz": "H 0.00 0.00 0.00; O 0.06 -0.14 1.13; O -0.01 0.21 -1.32; Zn -1.82 -1.23 0.97; In 0.85 2.09 -1.09; In 2.23 -0.23 1.30; O -1.42 -2.14 -0.74; O -0.54 2.59 0.39; In -1.99 -0.24 -1.79; Zn 0.47 -2.53 -0.88; O 2.14 -1.73 -0.20; O -2.81 0.35 0.21; In 0.05 1.72 2.32; O 2.70 1.23 -1.27; Zn 2.48 -0.62 -1.99; O 2.14 1.67 2.11", "imaginary_wavenumber_cm⁻¹": 438, "over_the_lowest_site_eV": {"r²SCAN": 1.32, "HSE06": 1.41, "DD-PBE0": 1.43, "HISS": 1.63, "HSE06, relaxed": 1.35}, "prefactor_from_r²SCAN's_lowest_site_THz": {"100 °C": 1300.0, "200 °C": 660.0, "300 °C": 420.0, "400 °C": 310.0}, "share_of_the_network's_resistance_in_r²SCAN": {"100 °C": "21%", "400 °C": "9%"}, "sets_the_barrier_in": ["HSE06", "DD-PBE0", "HISS", "HSE06, relaxed"]}, {"step": "the proton turns on its O", "top": "a saddle", "sites": ["In3"], "H_moves_Å": 2.34, "film's_change": {"furthest_move": "In by 0.63 Å", "move_over_0.5_Å": "1 In and 2 O", "bonds_broken": "1 In–O", "bonds_made": "4 In–O"}, "hydrogen": [{"nearest_O_Å": 0.962, "next_O_Å": 2.57, "between_those_O_Å": 2.89, "nearest_O's_metals": "In at 2.07 Å (6 O), In at 2.10 Å (5 O)", "Bader_charge_e": 0.54}], "atoms_within_3.5_Å_of_the_moving_H_xyz": "H 0.00 0.00 0.00; O -0.60 0.74 -0.12; Zn 2.28 -0.54 -0.26; In -2.46 -0.13 0.00; In 0.38 2.40 0.72; O 2.11 1.28 0.70; O 1.68 -0.01 -1.99; O -1.66 -1.87 1.03; O 1.73 -1.61 1.36; Zn 0.12 -2.63 0.73; O -1.75 -1.50 -1.65; In 0.24 -1.29 -2.60; O 1.12 -2.71 -1.21; In 1.81 0.20 2.60; O -0.16 0.00 3.21; Zn -1.88 -0.98 2.75", "imaginary_wavenumber_cm⁻¹": 252, "over_the_lowest_site_eV": {"r²SCAN": 1.17, "HSE06": 1.23, "DD-PBE0": 1.24, "HISS": 1.37, "HSE06, relaxed": 1.2}, "prefactor_from_r²SCAN's_lowest_site_THz": {"100 °C": 18.0, "200 °C": 19.0, "300 °C": 19.0, "400 °C": 20.0}, "share_of_the_network's_resistance_in_r²SCAN": {"100 °C": "13%", "400 °C": "10%"}}, {"step": "the proton turns on its O", "top": "a saddle", "sites": ["In2Zn2"], "H_moves_Å": 2.18, "film's_change": {"furthest_move": "O by 1.21 Å", "move_over_0.5_Å": "1 O, 1 Zn and 1 In", "bonds_broken": "2 In–O and 2 Zn–O", "bonds_made": "2 In–O and 1 Zn–O"}, "hydrogen": [{"nearest_O_Å": 0.964, "next_O_Å": 2.14, "between_those_O_Å": 3.03, "nearest_O's_metals": "Zn at 1.93 Å (4 O), In at 2.19 Å (6 O), Zn at 2.50 Å (5 O)", "Bader_charge_e": 0.54}], "atoms_within_3.5_Å_of_the_moving_H_xyz": "H 0.00 0.00 0.00; O -0.08 0.87 0.41; O 0.50 -1.30 -1.63; Zn 0.54 -2.13 0.10; Zn 1.73 0.84 1.09; In -1.52 -0.49 -1.66; O -1.49 -1.93 0.00; O 1.48 -1.17 1.55; In -0.81 2.52 -0.81; O -0.41 1.20 -2.74; Zn -2.22 -1.33 1.67; O -2.65 1.31 -0.99; Zn -1.10 1.75 2.51; O 2.85 0.40 -1.65; O -2.71 0.56 2.01; O 1.16 3.08 -1.07", "imaginary_wavenumber_cm⁻¹": 486, "over_the_lowest_site_eV": {"r²SCAN": 1.3, "HSE06": 1.56, "DD-PBE0": 1.59, "HISS": 1.93, "HSE06, relaxed": 1.53}, "prefactor_from_r²SCAN's_lowest_site_THz": {"100 °C": 660.0, "200 °C": 490.0, "300 °C": 430.0, "400 °C": 400.0}, "share_of_the_network's_resistance_in_r²SCAN": {"100 °C": "11%", "400 °C": "4%"}}, {"step": "the proton turns on its O", "top": "a saddle", "sites": ["In3Ga"], "H_moves_Å": 1.09, "film's_change": {"furthest_move": "O by 1.07 Å", "move_over_0.5_Å": "2 O, 1 Zn and 1 In", "bonds_broken": "1 In–O and 1 Ga–O", "bonds_made": "1 In–O and 1 Zn–O"}, "hydrogen": [{"nearest_O_Å": 0.976, "next_O_Å": 2.0, "between_those_O_Å": 2.89, "nearest_O's_metals": "In at 2.14 Å (5 O), In at 2.24 Å (6 O), In at 2.60 Å (6 O)", "Bader_charge_e": 0.57}], "atoms_within_3.5_Å_of_the_moving_H_xyz": "H 0.00 0.00 0.00; O 0.67 -0.70 0.10; O -0.89 1.66 0.67; Ga -0.05 0.16 -2.18; O -1.62 -0.46 -1.51; In 0.22 0.77 2.19; O 1.54 1.11 -1.67; O -1.74 -0.55 1.78; In 2.64 0.14 -0.05; In -0.33 -2.24 1.39; Ga -2.64 0.82 0.65; O 2.14 1.26 1.66; O -0.90 -3.08 -0.51; O 0.74 -1.08 3.04", "imaginary_wavenumber_cm⁻¹": 64, "over_the_lowest_site_eV": {"r²SCAN": 1.3, "HSE06": 1.39, "DD-PBE0": 1.4, "HISS": 1.56}, "prefactor_from_r²SCAN's_lowest_site_THz": {"100 °C": 7.0, "200 °C": 7.1, "300 °C": 7.2, "400 °C": 7.3}, "share_of_the_network's_resistance_in_r²SCAN": {"100 °C": "0%", "400 °C": "0%"}, "sets_the_barrier_in": ["r²SCAN"], "notes": ["Converging it again in HSE06 moved an atom by 1.0 Å, to another structure, so that has no value."]}], "long-range_barrier_eV": {"r²SCAN": 1.3, "HSE06": 1.41, "DD-PBE0": 1.43, "HISS": 1.63, "HSE06, relaxed": 1.35}, "its_range_across_methods": {"eV": 0.33, "percent_of_their_mean": 23}, "that_barrier_plus_the_lowest_site's_formation_energy_eV": {"r²SCAN": -0.16, "HSE06": 0.04, "DD-PBE0": 0.4, "HISS": 0.44, "HSE06, relaxed": 0.02}, "level_(+1/−1)_between_the_lowest_forms,_with_H⁻_alone_at_−1,_from_the_conduction_edge_eV": {"r²SCAN": 1.05, "HSE06": 0.9, "DD-PBE0": 0.54, "HISS": 0.61, "HSE06, relaxed": 0.87}, "that_level_with_the_lower_of_H⁻_and_a_hydroxyl_beside_two_trapped_electrons_eV": {"r²SCAN": 0.7, "HSE06": 0.57, "DD-PBE0": 0.23, "HISS": 0.4, "HSE06, relaxed": 0.53}, "methods_agree_on_that_one's_sign": true, "note_on_it": "In r²SCAN it rests on a shallow trap, whose electrons the band may take in a larger cell.", "diffusivity": {"100 °C": {"log10_of_D_in_cm²/s": {"r²SCAN": -17.0, "HSE06": -18.3, "DD-PBE0": -18.5, "HISS": -20.3, "HSE06, relaxed": -17.8}, "range_in_decades": 3.3, "log10_of_D_at_the_edge": "the same", "proton's_over_deuteron's_in_r²SCAN": 1.9}, "200 °C": {"log10_of_D_in_cm²/s": {"r²SCAN": -13.6, "HSE06": -14.6, "DD-PBE0": -14.7, "HISS": -16.1, "HSE06, relaxed": -14.3}, "range_in_decades": 2.5, "log10_of_D_at_the_edge": "the same", "proton's_over_deuteron's_in_r²SCAN": 1.6}, "300 °C": {"log10_of_D_in_cm²/s": {"r²SCAN": -11.4, "HSE06": -12.2, "DD-PBE0": -12.3, "HISS": -13.4, "HSE06, relaxed": -12.0}, "range_in_decades": 2.0, "log10_of_D_at_the_edge": "the same", "proton's_over_deuteron's_in_r²SCAN": 1.5}, "400 °C": {"log10_of_D_in_cm²/s": {"r²SCAN": -9.9, "HSE06": -10.5, "DD-PBE0": -10.6, "HISS": -11.6, "HSE06, relaxed": -10.3}, "range_in_decades": 1.6, "log10_of_D_at_the_edge": "the same", "proton's_over_deuteron's_in_r²SCAN": 1.4}}, "Arrhenius_fit_of_D": {"activation_energy_eV": {"r²SCAN": 1.18, "HSE06": 1.29, "DD-PBE0": 1.31, "HISS": 1.45, "HSE06, relaxed": 1.23}, "log10_of_D0_in_cm²/s": {"r²SCAN": -1.0, "HSE06": -0.9, "DD-PBE0": -0.8, "HISS": -0.7, "HSE06, relaxed": -1.1}}, "notes": ["The defect was undone at 42 minima of charge +1, and the film gained under 0.05 eV at each.", "At 2 of these sites and saddles the modes failed, or didn't suit a minimum or a saddle, so the others' stand in.", "The last stage ended with some hops still worth trying.", "At 3 of the converged sites and tops the run in relaxed HSE06 failed or moved away, so the HSE06 single point stands in, plus the others' mean change on relaxing."], "run_times": ["rough r²SCAN relaxations of a search, in our DFT code, 43 runs (161 atoms): 7 to 24 s each on one H200.", "rough r²SCAN searches for saddles, from guesses or nudged elastic bands, with their descents, in our DFT code, 115 runs (162 atoms): 27 to 138 s each on one H200.", "rough r²SCAN searches for saddles, from guesses or nudged elastic bands, with their descents, in our DFT code, 5 runs (162 atoms): 49 to 79 s each on one H100.", "rough r²SCAN relaxations of a search, in our DFT code, 2 runs (161 atoms): 13 to 15 s each on one H100.", "rough r²SCAN nudged elastic bands with twice the images, and their saddles and descents, in our DFT code (162 atoms): 55 s on one H200.", "rough r²SCAN searches for saddles, from guesses or nudged elastic bands, with their descents, in our DFT code, 38 runs (162 atoms): 73 to 965 s each on 8 vCPUs (AMD EPYC, Intel Xeon).", "rough r²SCAN relaxations of a search, in our DFT code, 3 runs (161 atoms): 50 to 209 s each on 8 vCPUs (AMD EPYC, Intel Xeon).", "r²SCAN relaxation and single point, in our DFT code, 6 runs (162 atoms): 13 to 25 s each on one H200.", "single points in HSE06, DD-PBE0, HISS, with the search for lower states, in our DFT code, 17 runs (162 atoms): 36 to 56 s each on one H200.", "HSE06 relaxation and single point, in our DFT code, 6 runs (162 atoms): 19 to 31 s each on one H200.", "the whole cell's rough r²SCAN force constants, by finite differences, in our DFT code, 17 runs (162 atoms): 113 to 202 s each on one H200.", "the whole cell's rough r²SCAN force constants, by finite differences, in our DFT code, 8 runs (162 atoms): 123 to 161 s each on one H100.", "r²SCAN saddle search and single point, in our DFT code, 10 runs (162 atoms): 13 to 20 s each on one H200.", "HSE06 saddle search and single point, in our DFT code, 12 runs (162 atoms): 26 to 76 s each on one H200.", "r²SCAN saddle search and single point, in our DFT code, 2 runs (162 atoms): 14 to 15 s each on one H100.", "single points in HSE06, DD-PBE0, HISS, with the search for lower states, in our DFT code, 8 runs (162 atoms): 41 to 54 s each on one H100.", "the molecule H₂ in each method, in our DFT code (2 atoms): 104 s on one H200.", "r²SCAN saddle search and single point, in our DFT code, 7 runs (162 atoms): 214 to 662 s each on 8 vCPUs (AMD EPYC, Intel Xeon).", "HSE06 saddle search and single point, in our DFT code, 7 runs (162 atoms): 28 to 79 s each on one H100."]}